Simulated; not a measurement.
{"formula": "Sc2CF2", "space_group": "P-3m1", "property": "point defect", "of": {"defect": "Sc vacancy"}, "method": {"name": "HSE06 supercell at one k-point, with the atoms held where r²SCAN+rVV10 left them after a search in PBEsol, and corrected for its size", "program": "VASP 6.6.1, with our DFT code for the band gap and the permittivities, and pydefect 0.10.1 for the correction"}, "notes": ["Charges from +3 to −3 were calculated, in a supercell of 90 atoms whose images lie 9.9 Å apart. There, at one mean-value k-point, away from Γ, VASP relaxed 37 defect structures with PBEsol, and then, with r²SCAN+rVV10, the best at each charge that the defect held. A relaxation stops, often at its first step in the second functional, once it is predicted to gain under 4 meV more in the first or 8 meV in the second, and that gain is counted. One that runs out of steps may have up to 50 meV left. The size correction (after Kumagai and Oba) uses a static permittivity of 10 to 31 by axis.", "VASP then ran HSE06 on six of the defect's structures and on the perfect cell, with the atoms held. Those are the states that were stable in r²SCAN or might become so, and the hybrid hasn't tested any other charge. The valence-band top is the perfect cell's highest level, moved by r²SCAN's step from its k-point to the true top, and the gap of 1.9 eV is HSE06's by our DFT code.", "Only the nearest neighbours are listed, so longer bonds may be left out.", "The remaining notes are on the crystal's structure and ground state.", "The gap in r²SCAN+rVV10 is typically 20 to 30% too narrow, by our tests."], "caution": "Some of these results are doubtful; see the notes after them.", "structure": {"cell": {"a": 3.302, "c": 6.435}, "sites": [["Sc", "2d", "1/3", "2/3", 0.1954], ["C", "1a", 0, 0, 0], ["F", "2d", "1/3", "2/3", 0.6367]], "relaxed_in": "r²SCAN+rVV10", "starting_structure": "a calculated one from the Open Quantum Materials Database"}, "values": {"host_band_gap_eV": 1.85, "stable_charges": null, "transition_levels": [{"charges": "+3/-3", "above_valence_band_eV": null, "below_conduction_band_eV": null}]}, "ground_state": {"method": "r²SCAN+rVV10", "program": "our DFT code", "energy_above_hull_meV_per_atom": 0, "magnetic_order": "none"}, "notes_on_the_results": {"notes": ["As the Fermi level rises through the gap, the defect's charge seems to go from +3 to −3. (+3/−3) isn't settled: at a charge of +2, not every starting structure settled in the search for a distortion that traps its electron. Whatever that state's energy, the charges +3 and +1 cross 1.43 eV above the valence-band top and 0.42 eV below the conduction-band bottom. The charge of −3 may not be stable at all, since the state at a charge of +2 may lie lower.", "Counting from the valence-band top, the study from r²SCAN+rVV10's energies, in the same gap, has (+3/−2) unsettled at 1.12 eV; (−2/−3) at 1.19 eV. Not all of that study's levels are settled.", "At a charge of −3, its 3 nearest F (at first 2.19 Å away) move about 0.4 Å outwards, and its 3 nearest C (at first 2.28 Å away) move about 0.15 Å outwards. At a charge of +3, one C atom nearby moves 2.6 Å, into the empty site, and then has 2 C at 1.35 Å.", "At a charge of −1 or above, the vacancy's holes can bond the anions around it in many ways. So further starting structures brought those anions together, or moved one towards the empty site. The most promising new structures, if any, were also relaxed in r²SCAN+rVV10, and count where it finds them clearly lower. A still lower one isn't ruled out. Not every starting structure settled in the search for a distortion that traps an electron at a charge of +3, so a lower state at a charge of +2 may have been missed.", "These further numbers aren't settled. By HSE06's own states, at +3, +1, 0, −1, −2 and −3, (+3/−3) lies 0.55 eV below the conduction-band bottom."], "on_the_method": {"known_error": "This sort of defect wasn't checked systematically, but donors' levels deeper than 0.1 eV were 0.3 eV from measured ones on average, and anion vacancies' 0.5 eV."}}, "run_times": {"this_property": ["Our DFT code, r²SCAN single point, 2 runs (5 atoms): 3 s (726 k-points) and 4 s (196 k-points) on 4 vCPUs (AMD EPYC).", "Our DFT code, r²SCAN single point with band energies, 2 runs (5 atoms, 196 k-points): 3 s (bands at 132 k-points) and 4 s (bands at 22 k-points) on 4 vCPUs (AMD EPYC).", "Our DFT code, HSE06 single point with band energies (5 atoms, 288 k-points, bands at 1 k-point): 20 s on 16 vCPUs (Intel Xeon).", "Our DFT code, r²SCAN single point with band energies (5 atoms, 375 k-points, bands at 4 k-points): 6 s on 4 vCPUs (Intel Xeon).", "Our DFT code, r²SCAN DFPT Γ-point phonons, permittivity and Born charges with their ground state (5 atoms, 288 k-points, further k-points of its own for the field's response): 47 s on 4 vCPUs (Intel Xeon).", "pydefect, finite-size charge corrections, 54 runs: 2 to 5 s each on 4 vCPUs, summing to 2.3 min.", "Its runs, timed or not, include those on the perfect crystal, and the semilocal search for the defect's structures."]}}